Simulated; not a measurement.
{"formula": "Sc2Te3", "space_group": "C2/m", "property": "phonon spectrum", "method": {"name": "harmonic phonons by finite displacements in r²SCAN+rVV10", "program": "The DFT code for the forces and phonopy 4.13 for the dynamical matrices, with our own scripts for the force constants, their interpolation and the sums", "known_error": "In our tests of r²SCAN on insulators without moments, the highest optical frequency at Γ, without any longitudinal shift, was typically 1.3% from the measured one (91 crystals) and the entropy at 298 K 1.2% (62), with nine in ten within about 6 and 4%, but one soft polar mode was 30% too low. Those tests had phonopy's usual interpolation, and not this one, which hasn't been tested against measurement. It's least sure for the softest sound waves, which it can make too stiff or too soft, and so for the displacements, above all in layers, chains or molecules."}, "notes": ["The force constants are from frozen waves at 6 distinct wavevectors, on a superlattice that is at least 14 Å across.", "The band gap in r²SCAN+rVV10 is too small for Born charges, so the LO–TO splitting is left out near Γ, and the top of each band of modes may be too low. So may the highest frequency, and any gap between the bands may be too wide or not be real.", "The sums over the modes are given whether or not the crystal survives to each temperature, and leave out anharmonicity and thermal expansion.", "An instability between the calculated wavevectors could be missed, as could a weak one to a uniform strain.", "The Debye temperature is that of a Debye spectrum with the same mean frequency, and can lie far from the usual one, which rests on the sound waves.", "Wavevectors q are in the reciprocal axes of the conventional cell. After ≡ comes the shortest equivalent one.", "The values leave out spin–orbit coupling.", "The remaining notes are on the crystal's structure and ground state.", "With spin–orbit coupling a gap in r²SCAN+rVV10 is usually too narrow, so it needn't be nearer the real one than the gap without."], "caution": "Some of these results are doubtful; see the notes after them.", "values": {"has_imaginary_modes": false, "highest_frequency_cm-1": 267, "optical_frequencies_at_gamma_cm-1": [69, 75, 79, 79, 84, 86, 96, 102, 104, 105, 112, 115, 115, 132, 147, 158, 160, 170, 178, 180, 180, 186, 206, 219, 224, 231, 262], "frequencies_at_zone_boundary_cm-1": {"q = (0, 0, 1/2)": [40, 41, 66, 69, 77, 80, 82, 83, 84, 86, 101, 103, 104, 107, 113, 115, 128, 130, 165, 173, 173, 178, 185, 186, 210, 219, 219, 230, 232, 267], "q = (1, 0, 0) ≡ (0, 1, 0)": [45, 54, 57, 65, 67, 67, 73, 85, 91, 94, 99, 101, 104, 108, 108, 109, 129, 143, 156, 165, 166, 179, 179, 182, 189, 217, 224, 237, 249, 263], "q = (1/2, 1/2, 0)": [46, 56, 57, 60, 71, 74, 79, 88, 93, 94, 95, 101, 108, 109, 113, 116, 122, 130, 162, 171, 174, 180, 181, 189, 193, 213, 227, 237, 242, 246], "q = (1/2, 1/2, 1/2)": [46, 58, 63, 65, 66, 68, 72, 74, 86, 94, 94, 103, 105, 110, 112, 118, 131, 144, 156, 162, 173, 177, 177, 180, 188, 213, 228, 231, 237, 263], "q = (1, 0, 1/2) ≡ (0, 1, 1/2)": [48, 62, 62, 63, 65, 72, 72, 77, 91, 92, 101, 107, 107, 107, 113, 118, 132, 132, 167, 170, 170, 171, 182, 190, 192, 217, 222, 229, 237, 245]}, "dispersion_cm-1": {"(ζ, 0, 0)": {"ζ = 0": [0, 0, 0, 69, 75, 79, 79, 83, 86, 96, 102, 104, 105, 112, 115, 115, 132, 147, 158, 160, 170, 178, 180, 180, 186, 206, 219, 224, 231, 262], "ζ = 1/2*": [50, 54, 59, 65, 65, 71, 79, 80, 90, 93, 98, 100, 109, 109, 112, 118, 130, 130, 164, 170, 173, 179, 184, 190, 197, 210, 214, 241, 242, 247], "ζ = 1": [45, 54, 57, 65, 67, 67, 73, 85, 91, 94, 99, 101, 104, 108, 108, 109, 129, 143, 156, 165, 166, 179, 179, 182, 189, 217, 224, 237, 249, 263]}, "(0, ζ, 0)": {"ζ = 0": [0, 0, 0, 69, 75, 79, 79, 83, 86, 96, 102, 104, 105, 112, 115, 115, 132, 147, 158, 160, 170, 178, 180, 180, 186, 206, 219, 224, 231, 262], "ζ = 1/2*": [28, 33, 49, 67, 71, 73, 77, 81, 85, 95, 96, 100, 101, 110, 116, 118, 131, 145, 157, 163, 176, 180, 181, 182, 188, 209, 210, 242, 242, 255], "ζ = 1": [45, 54, 57, 65, 67, 67, 73, 85, 91, 94, 99, 101, 104, 108, 108, 109, 129, 143, 156, 165, 166, 179, 179, 182, 189, 217, 224, 237, 249, 263]}, "(0, 0, ζ)": {"ζ = 0": [0, 0, 0, 69, 75, 79, 79, 83, 86, 96, 102, 104, 105, 112, 115, 115, 132, 147, 158, 160, 170, 178, 180, 180, 186, 206, 219, 224, 231, 262], "ζ = 1/4*": [27, 28, 45, 72, 72, 77, 81, 83, 87, 95, 100, 101, 105, 107, 115, 123, 124, 139, 162, 171, 176, 179, 184, 186, 193, 208, 218, 224, 232, 266], "ζ = 1/2": [40, 41, 66, 69, 77, 80, 82, 83, 84, 86, 101, 103, 104, 107, 113, 115, 128, 130, 165, 173, 173, 178, 185, 186, 210, 219, 219, 230, 232, 267]}}, "density_of_states": {"bin_width_cm-1": 20, "percent_of_modes": [0, 2, 7, 15, 13, 16, 7, 2, 13, 9, 6, 5, 6, 1]}, "mean_frequency_cm-1": 133, "mean_frequency_by_element_cm-1": {"Sc": 181, "Te": 102}, "debye_temperature_of_the_mean_frequency_K": 256, "widest_gap_cm-1": 9, "branch_groups": [{"branches": 18, "range_cm-1": [0, 147], "kinetic_energy_percent": {"Te": 88, "Sc": 12}}, {"branches": 12, "range_cm-1": [156, 267], "kinetic_energy_percent": {"Sc": 83, "Te": 17}}], "zero_point_energy_meV_per_atom": 24.8, "vibrational_free_energy_meV_per_atom": {"50 K": 24, "100 K": 18, "200 K": -6, "298 K": -41, "600 K": -194, "1000 K": -456}, "vibrational_entropy_J_per_K_mol_atoms": {"50 K": 5.6, "100 K": 15.5, "200 K": 30.0, "298 K": 39.3, "600 K": 56.4, "1000 K": 69.1}, "isochoric_heat_capacity_J_per_K_mol_atoms": {"50 K": 10.1, "100 K": 18.2, "200 K": 22.8, "298 K": 23.9, "600 K": 24.7, "1000 K": 24.9}, "isochoric_specific_heat_at_298_K_J_per_g_K": 0.253, "mean_on_site_force_constant_N_per_m": {"Sc": 95, "Te": 91}, "rms_displacement_along_one_axis_at_298_K_Å": {"Sc": 0.102, "Te": 0.097}, "rms_displacement_along_one_axis_at_0_K_Å": {"Sc": 0.05, "Te": 0.039}, "rms_displacement_by_axis_at_298_K_Å": {"Sc": {"a": 0.101, "b": 0.101, "c": 0.104}, "Te": {"a": 0.098, "b": 0.097, "c": 0.097}}}, "structure": {"cell": {"a": 7.126, "b": 12.337, "c": 7.16, "beta": 109.52}, "sites": [["Sc", "2a", 0, 0, 0], ["Sc", "2d", 0, 0.5, 0.5], ["Sc", "4g", 0, 0.3355, 0], ["Te", "4i", 0.2483, 0, 0.7453], ["Te", "8j", 0.2491, 0.3336, 0.7496]], "relaxed_in": "r²SCAN+rVV10", "starting_structure": "a calculated one from the Alexandria database"}, "ground_state": {"method": "r²SCAN+rVV10", "program": "dft", "energy_above_hull_meV_per_atom": 0, "magnetic_order": "none"}, "notes_on_the_results": {"notes": ["For the interpolation, each force constant is shared among its pair's periodic images, with weights that fall as the seventh power of their distance, and the shares are then adjusted to meet Born and Huang's conditions of rotational invariance and zero stress. That leaves the modes at the superlattice's own wavevectors as they were calculated.", "With so small a gap the electrons are smeared by 0.15 eV, as a metal's are, which can put some of them across it.", "The zone's boundary is listed only where a wave doubles the cell. The softest mode there has 84% of its kinetic energy on Te and 16% on Sc, and moves the atoms mostly along a.", "The dispersion's lines are in the reciprocal axes of the conventional cell, and run from Γ up to the wave that doubles the primitive cell. A point with * is interpolated, which is least sure for the lowest branches, and can make a real mode imaginary, or an imaginary one real. Without the LO–TO splitting, its longitudinal modes may be too low at ζ = 0, and any interpolated point is less sure.", "The remaining notes are on the crystal's structure and ground state.", "In r²SCAN+rVV10, a gap as narrow as this crystal's is often half the real one, or less.", "Spin–orbit coupling takes the ground state's density of states at the Fermi level from 0.00 to 0.02 per eV per atom."]}, "run_times": {"this_property": ["r²SCAN+rVV10 single point, 85 runs: from 11 s (10 atoms, 6×6×6 k-mesh) to 62 s (20 atoms, 108 k-points) on 16 vCPUs (AMD EPYC), summing to 55 min.", "phonopy, phonon spectrum and thermal properties from given force constants (10 atoms): 2 s on 4 vCPUs (AMD EPYC).", "phonopy, phonon spectrum and thermal properties from given force constants (10 atoms): 1 s on 1 vCPU (Intel Xeon).", "phonopy, phonon density of states from given force constants (10 atoms): 1 s on 1 vCPU (Intel Xeon).", "phonopy, phonon dispersion from given force constants (10 atoms): 1 s on 1 vCPU (Intel Xeon).", "Together these used 15 vCPU-hours."]}}